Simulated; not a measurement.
{"formula": "InAlN2", "space_group": "Pmc2_1", "property": "point defect", "of": {"defect": "Pr on In's site"}, "method": {"name": "HSE06 supercell at one k-point, with the atoms held where r²SCAN left them after a search in PBEsol, and corrected for its size, with the 4f electrons of Pr held in the core, as many as Pr³⁺ has", "program": "VASP 6.6.1, with our DFT code for the band gap and the permittivities, and pydefect 0.10.1 for the correction", "known_error": "This sort of defect wasn't checked systematically, but donors' levels deeper than 0.1 eV were 0.3 eV from measured ones on average, and anion vacancies' 0.5 eV; any level at which the 4f shell of Pr gains or loses an electron is missing, and so is any charge that needs one; it binds localised holes less deeply than our study in r²SCAN, by up to 2 eV in the widest gaps."}, "notes": ["Charges from +2 to −2 were calculated, in a supercell of 64 atoms whose images lie 10.3 Å apart. There, at one mean-value k-point, away from Γ, VASP relaxed 15 defect structures with PBEsol, and then, with r²SCAN, the best at each charge that the defect held. A relaxation stops, often at its first step in the second functional, once it is predicted to gain under 4 meV more in the first or 8 meV in the second, and that gain is counted. One that runs out of steps may have up to 50 meV left. The size correction (after Kumagai and Oba) uses a static permittivity of 9.6 to 11.0 by axis.", "The 4f electrons of Pr are held in the core, so any band edge, level or trapping that they would bring is left out.", "An electron that might trap itself beside it wasn't sought. Only the nearest neighbours are listed, so longer bonds may be left out.", "The remaining notes are on the crystal's structure and ground state.", "The gap in r²SCAN is typically 20 to 30% too narrow, by our tests."], "caution": "Some of these results are doubtful; see the notes after them.", "structure": {"cell": {"a": 3.294, "b": 5.771, "c": 5.372}, "sites": [["In", "2a", 0, 0.176, 0], ["Al", "2b", 0.5, 0.3394, 0.4984], ["N", "2a", 0, 0.1893, 0.5937], ["N", "2b", 0.5, 0.3659, 0.1484]], "relaxed_in": "r²SCAN", "starting_structure": "an ordered model of a disordered alloy, made by putting other elements into a structure from the Materials Project or the Crystallography Open Database and relaxing it with the learned potential PET-OMat"}, "values": {"host_band_gap_eV": 2.5, "stable_charges": [0], "transition_levels": []}, "ground_state": {"method": "r²SCAN", "program": "our DFT code", "energy_above_hull_meV_per_atom": 39, "magnetic_order": "none"}, "notes_on_the_results": {"notes": ["VASP then ran HSE06 on two of the defect's structures and on the perfect cell, with the atoms held. Those are the states that were stable in r²SCAN or might become so, and the hybrid hasn't tested any other charge. The valence-band top is the perfect cell's highest level, moved by r²SCAN's step from its k-point to the true top, and the gap of 2.5 eV is HSE06's by our DFT code.", "The defect is neutral at every Fermi level, with no level found in the gap. No positive state was found to be stable in the gap (though the crossing (+1/0) lies only 0.02 eV inside the valence band). No negative state was found to be stable in the gap.", "Counting from the valence-band top, the study from r²SCAN's energies, in the same gap, has (+1/0) at 0.16 eV. That study's energy at a charge of +1 isn't plain r²SCAN's, whose self-interaction tends to spread a carrier. The trapped hole's energy is taken from its orbital, as calculated in the same structure without that carrier.", "At a charge of 0, it has 4 N at 2.29 to 2.38 Å, where In had 4 N at 2.13 to 2.18 Å.", "HSE06 often makes so wide a gap too narrow, by a few tenths of an eV or, in the widest, by over 2 eV, so levels may lie further from one edge or both than is given, and one just inside the true gap may be missed.", "The remaining notes are on the crystal's structure and ground state.", "Another structure of this formula, one from the Materials Project in space group Pna2_1, lies 26 meV per atom below the crystal."]}, "run_times": {"this_property": ["Our DFT code, r²SCAN single point (8 atoms, 90 k-points): 6 s on 4 vCPUs (AMD EPYC).", "Our DFT code, HSE06 single point with band energies (8 atoms, 108 k-points, bands at 2 k-points): 31 s on 16 vCPUs (AMD EPYC).", "Our DFT code, r²SCAN single point with band energies (8 atoms, 250 k-points, bands at 4 k-points): 8 s on 4 vCPUs (AMD EPYC).", "Our DFT code, r²SCAN DFPT Γ-point phonons, permittivity and Born charges with their ground state (8 atoms, 144 k-points, further k-points of its own for the field's response): 22 s on 16 vCPUs (AMD EPYC).", "pydefect, finite-size charge corrections, 20 runs: 2 to 3 s each on 4 vCPUs (AMD EPYC), summing to 42 s.", "Its runs, timed or not, include those on the perfect crystal, and the semilocal search for the defect's structures."]}}